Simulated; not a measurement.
{"formula": "Zr6Ga2Al", "space_group": "P-62m", "property": "plasma frequency and Fermi velocity", "method": {"name": "r²SCAN", "program": "The DFT code and BoltzTraP2 26.3.1", "known_error": "In our tests on 28 metals, its plasma frequencies missed the measured ones by 13% in the median and were mostly too high, most of all in the magnets Fe and FeSn, at 1.7 and 2.6 times the measured."}, "notes": ["BoltzTraP2 interpolated the bands from 682 irreducible k-points. The sums over the Fermi surface are at 300 K, without spin–orbit coupling. The plasma frequency is Drude's, unscreened. All electrons are taken to have one mean free path λ, which isn't calculated. Correlations that make electrons heavier are left out.", "These are the figures of the magnetic order that is given, and can change much with that order."], "caution": "The crystal's structure or ground state is in some doubt; see the notes after the results.", "structure": {"cell": {"a": 7.568, "c": 3.808}, "sites": [["Zr", "3f", 0.2674, 0, 0], ["Zr", "3g", 0.598, 0, 0.5], ["Ga", "2c", "1/3", "2/3", 0], ["Al", "1b", 0, 0, 0.5]], "relaxed_in": "r²SCAN", "starting_structure": "a calculated one from the Alexandria database"}, "values": {"plasma_frequency_eV": 1.81, "rms_fermi_velocity_1e5_m_per_s": 1.94, "resistivity_times_mean_free_path_1e-16_ohm_m2": 32.0, "lowest_plasma_frequency_eV": 1.39, "highest_plasma_frequency_eV": 2.44, "resistivity_times_mean_free_path_along_best_axis_1e-16_ohm_m2": 19.7, "resistivity_times_mean_free_path_along_worst_axis_1e-16_ohm_m2": 46.7}, "ground_state": {"method": "r²SCAN", "program": "dft", "energy_above_hull_meV_per_atom": 59, "magnetic_order": "antiferromagnetic"}, "notes_on_the_results": {"notes": ["The plasma frequency is 1.39 eV in the ab plane and 2.44 along c, with a root mean square of 1.81. On their own k-mesh, these sums have 0.70 states per eV and atom at the Fermi level.", "The resistivity times λ is 46.7 × 10⁻¹⁶ Ω m² in the ab plane and 19.7 along c, with a harmonic mean of 32.0.", "The remaining notes are on the crystal's structure and ground state.", "DFT often gives a metal weak moments that the real one lacks, so this one's may not be real."]}, "run_times": {"this_property": ["r²SCAN single point with band energies, 8 runs (18 atoms, 7×7×7 k-mesh, spin-polarised): from 43 s (bands at 42 k-points) to 7.0 min (bands at 320 k-points) on 16 vCPUs, summing to 23 min.", "BoltzTraP2, band interpolation and Boltzmann transport, 4 runs (18 atoms, 26 bands): from 6 s (42 irreducible k-points) to 9 s (682 irreducible k-points) on 4 vCPUs (AMD EPYC), summing to 27 s.", "Together these used 6.2 vCPU-hours."]}}